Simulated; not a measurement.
{"property": "core-level binding energies and their shifts (XPS)", "surface": "bare Ru(0001)", "species": "NbCl5 (niobium pentachloride), adsorbed whole. Its Nb is bonded to 3 Ru of the surface; 2 of its Cl are each bonded to 1 Ru of the surface; 2 of its Cl are each bonded to 2 Ru of the surface.", "structure_from": "r²SCAN+rVV10 in our DFT code relaxed it, after a search with a learned potential. It's the lowest structure found in which the adsorbate stays whole, and its reactions, which may lead lower, weren't searched for. In that functional it lies at -4.63 eV from the clean slab and the free adsorbate.", "series": ["Core levels after adsorption of the compounds MCl5 on bare Ru(0001), changing the central atom M", "Core levels after adsorption of NbCl5 on the close-packed faces of bare metals, changing the metal", "Core levels after adsorption of NbCl5 on the metals, nitrides and oxides that meet in selective deposition, changing the surface", "Core levels after adsorption of NbCl5 on Ru(0001), changing how the surface is ended"], "slab": "The slab was cut from the bulk crystal, with 4 atomic layers. The lowest 2 are held at the bulk's places. Here its cell has 64 Ru, Nb and 5 Cl in all, on 1.01 nm², which makes 0.99 of the added species per nm².", "definition": "A binding energy is the energy that takes one electron out of that atom's core shell, with the other electrons relaxed and the nuclei held, as in the main line of an X-ray photoelectron spectrum (XPS). It counts from the Fermi level. For a shift from a gas, the clean face's work function is added. A shift is this line less the other, so that a positive one is a higher binding energy. Its initial-state part is the change in the depth of the shell's Kohn–Sham level without a hole, and its final-state part is the rest, which is negative where the hole is better screened. Satellites, multiplets and vibrations are left out.", "method": "Plane-wave PAW DFT in VASP 6.6.1, in r²SCAN, RPBE and PBEsol, all on that one structure, with a cutoff of 450 eV, real-space projectors, Gaussian smearing of 0.15 eV, a shifted 3×3 mesh, and the Coulomb kernel cut off across the vacuum. The PAW files are Ru, Nb_sv and Cl_GW. Each energy is the difference of two self-consistent total energies, with and without the hole (ΔSCF). The hole is spherical and has no spin, and the rest of the core is frozen. The runs have no spin. The electron goes to the Fermi level. Our own classical correction, for a charge and its mirror image with the calculated dipole, takes out the repulsion of the hole's periodic images. Charges are Bader's, from critic2, and count the hole's own. They're only a rough guide to a shift, since a hole makes its atom's basin swell, and the border between two atoms of one element moves easily. So a species' gain of Bader electrons overstates what the hole draws from the slab, most of all where its atom is bonded to the surface. A bond here is a distance within about 0.4 Å of the sum of two covalent radii.", "scale": "The calculation gives only differences, so each functional is made to match one measured line of each element, which no shift depends on: Nb 3d5/2 at 202.3 eV from the Fermi level in niobium (as given by the X-Ray Data Booklet); Cl 2p3/2 at 207.39 eV in HCl gas (as given by Beach, 1985); Ru 3d5/2 at 280 eV from the Fermi level in ruthenium (as given by the X-Ray Data Booklet).", "known_errors": "Our lab check was on faces of metals, clean and with atoms or small molecules. r²SCAN missed 19 measured shifts of the substrate's own top atoms by 0.07 eV on average, or 20% of their mean size (RPBE by 0.06 eV and PBEsol by 0.06 eV), and by 0.1 at most, and had the right sign in 15 of the 15 of 0.2 eV or more. It missed 34 binding energies by 0.20 eV on average, or 0.05% (RPBE by 0.26 eV and PBEsol by 0.27 eV), and by 0.7 at most. In a change of those from one species or surface to another it missed by 0.29 eV, or 23% of the changes' mean size. That met our own marks. It had no case like this one, with such a species on this sort of substrate, so these values' errors may be larger. A transition metal's own line in a compound is less sure: r²SCAN missed 6 measured shifts of Ti, Cr, Fe and Co between gases by 0.45 eV on average, or 18% (HSE06 by 0.30 eV). The scale of Nb is set in a metallic crystal, and carries over to other materials less well. On such scales r²SCAN's binding energies of gases were off from measurements by -0.1 to +0.1 eV for Sn, -1.2 to -0.3 eV for Ti, -1.1 to -0.3 eV for Cr, +0.3 to +0.4 eV for Fe and +0.2 to +0.9 eV for Co (at most 0.3%), and no other element was tested. A distance between such a line and another element's has that error too, and shifts between like compounds should be surer. On the molecules by which we chose the PAW files, r²SCAN's shifts differed on average from those of all-electron PySCF, whose whole core relaxes, by 0.12 eV for Nb (5%; 2 molecules; 0.08 eV in the final-state part alone), 0.09 eV for Cl (3%; 7 molecules; 0.03 eV in the final-state part alone) and 0.34 eV for Ru (5%; 3 molecules; 0.07 eV in the final-state part alone). In tests on Al, Cu or Ru, a line moved by 0.02 eV on average and 0.07 at most with the holes twice as far apart, at the same coverage (6 holes, in PBEsol); by 0.01 eV on average and 0.02 at most with a finer k-mesh (6 holes, in PBEsol); by 0.04 eV on average and 0.14 at most with a cutoff of 600 eV and exact projectors (6 holes, in r²SCAN). At the top of a tall species the holes' distance moved one by 0.11 eV. No thicker slab of a metal was tested. No shift of a surface species from a free molecule was checked against measurements, and such a one also has the error of the face's vacuum level. The lines are for this coverage, and include the field of the species in the other cells. In three PBEsol tests outside metals, a quarter of the coverage moved a line by 0.14 to 0.37 eV, or 14 to 27% of the species' change to the vacuum level. A line also depends on its structure: bonds 0.02 Å shorter moved one molecule's Hf 4f by 0.22 eV.", "substrate": {"about": "Its own lines are of a hole in a supercell of 96 atoms of the bulk crystal, at the slab's calculated lattice. The scales' crystals have lattices of their own, so even a pure metal's line can differ a little from the one that sets its scale.", "binding_energy_eV": {"Ru 3d5/2": {"r²SCAN": 279.99, "RPBE": 280.0, "PBEsol": 279.99}}, "clean_face's_work_function_eV": {"r²SCAN": 5.05, "RPBE": 4.87, "PBEsol": 5.17}, "work_function_with_the_species_in_r²SCAN_eV": 5.55}, "lines": [{"line": "Nb 3d5/2", "atom": "Nb1", "which_is": "Nb in NbCl5, bonded to 5 Cl, and to 3 Ru of the surface", "atoms_like_it_with_itself": 1, "bond_lengths_ang": {"Cl": [2.37, 2.41, 2.41, 2.64, 2.64], "surface Ru": [2.47, 2.94, 2.95]}, "height_over_the_clean_face's_outermost_heavy_atom_ang": 2.2, "binding_energy_eV": {"r²SCAN": 204.32, "RPBE": 204.14, "PBEsol": 204.12}, "shifts": [{"from": "free NbCl5's Nb bonded to 5 Cl", "eV": {"r²SCAN": -5.34, "RPBE": -5.17, "PBEsol": -4.84}, "initial-state_part_in_r²SCAN_eV": -1.89, "final-state_part_in_r²SCAN_eV": -3.45}], "in_r²SCAN": {"bader_charge_without_and_with_the_hole_e": [1.86, 1.42], "species'_gain_of_bader_electrons_with_the_hole": 1.25, "correction_for_the_hole's_images_already_included_eV": 0.0}}, {"line": "Cl 2p3/2", "atom": "Cl2", "which_is": "Cl in NbCl5, bonded to Nb, and to 2 Ru of the surface", "atoms_like_it_with_itself": 2, "bond_lengths_ang": {"Nb": [2.64], "surface Ru": [2.49, 2.54]}, "height_over_the_clean_face's_outermost_heavy_atom_ang": 2.1, "binding_energy_eV": {"r²SCAN": 198.83, "RPBE": 198.88, "PBEsol": 198.94}, "shifts": [{"from": "free NbCl5's Cl bonded to Nb (the mean of 5 such atoms, at 205.83 eV in r²SCAN, which lie from 205.43 to 206.10)", "eV": {"r²SCAN": -1.96, "RPBE": -1.97, "PBEsol": -1.72}, "initial-state_part_in_r²SCAN_eV": 0.58, "final-state_part_in_r²SCAN_eV": -2.54}], "in_r²SCAN": {"bader_charge_without_and_with_the_hole_e": [-0.52, -0.05], "species'_gain_of_bader_electrons_with_the_hole": 0.67, "correction_for_the_hole's_images_already_included_eV": 0.0}}, {"line": "Cl 2p3/2", "atom": "Cl3", "which_is": "Cl in NbCl5, bonded to Nb, and to Ru of the surface", "atoms_like_it_with_itself": 2, "bond_lengths_ang": {"Nb": [2.41], "surface Ru": [2.42]}, "height_over_the_clean_face's_outermost_heavy_atom_ang": 2.5, "binding_energy_eV": {"r²SCAN": 198.79, "RPBE": 198.82, "PBEsol": 198.86}, "shifts": [{"from": "free NbCl5's Cl bonded to Nb (the mean of 5 such atoms, at 205.83 eV in r²SCAN, which lie from 205.43 to 206.10)", "eV": {"r²SCAN": -1.99, "RPBE": -2.03, "PBEsol": -1.8}, "initial-state_part_in_r²SCAN_eV": 0.42, "final-state_part_in_r²SCAN_eV": -2.41}], "in_r²SCAN": {"bader_charge_without_and_with_the_hole_e": [-0.52, -0.03], "species'_gain_of_bader_electrons_with_the_hole": 0.72, "correction_for_the_hole's_images_already_included_eV": -0.01}}, {"line": "Cl 2p3/2", "atom": "Cl4", "which_is": "Cl in NbCl5, bonded to Nb", "atoms_like_it_with_itself": 1, "bond_lengths_ang": {"Nb": [2.37]}, "height_over_the_clean_face's_outermost_heavy_atom_ang": 4.5, "doubt": "The hole draws much of an electron from the slab, although it lies over 4 Å above the surface. That state may be weak in a spectrum, whose main line would then lie higher.", "binding_energy_eV": {"r²SCAN": 197.42, "RPBE": 197.51, "PBEsol": 197.55}, "shifts": [{"from": "free NbCl5's Cl bonded to Nb (the mean of 5 such atoms, at 205.83 eV in r²SCAN, which lie from 205.43 to 206.10)", "eV": {"r²SCAN": -3.36, "RPBE": -3.34, "PBEsol": -3.11}, "initial-state_part_in_r²SCAN_eV": -1.42, "final-state_part_in_r²SCAN_eV": -1.94}], "in_r²SCAN": {"bader_charge_without_and_with_the_hole_e": [-0.57, 0.01], "species'_gain_of_bader_electrons_with_the_hole": 0.87, "correction_for_the_hole's_images_already_included_eV": -0.12}}, {"line": "Ru 3d5/2", "atom": "Ru5", "which_is": "surface Ru bonded to 9 Ru, and to Cl and Nb of the species", "atoms_like_it_with_itself": 2, "bond_lengths_ang": {"Ru": "2.63 to 2.77", "species Cl": [2.42], "species Nb": [2.94]}, "height_over_the_clean_face's_outermost_heavy_atom_ang": 0.1, "binding_energy_eV": {"r²SCAN": 279.75, "RPBE": 279.77, "PBEsol": 279.79}, "shifts": [{"from": "the substrate's own line", "eV": {"r²SCAN": -0.25, "RPBE": -0.23, "PBEsol": -0.2}, "initial-state_part_in_r²SCAN_eV": -0.21, "final-state_part_in_r²SCAN_eV": -0.04}], "in_r²SCAN": {"bader_charge_without_and_with_the_hole_e": [0.02, -0.25], "correction_for_the_hole's_images_already_included_eV": 0.0}}, {"line": "Ru 3d5/2", "atom": "Ru6", "which_is": "surface Ru bonded to 9 Ru, and to Nb of the species", "atoms_like_it_with_itself": 1, "bond_lengths_ang": {"Ru": "2.54 to 2.76", "species Nb": [2.47]}, "height_over_the_clean_face's_outermost_heavy_atom_ang": -0.1, "binding_energy_eV": {"r²SCAN": 279.63, "RPBE": 279.65, "PBEsol": 279.64}, "shifts": [{"from": "the substrate's own line", "eV": {"r²SCAN": -0.36, "RPBE": -0.35, "PBEsol": -0.35}, "initial-state_part_in_r²SCAN_eV": -0.41, "final-state_part_in_r²SCAN_eV": 0.05}], "in_r²SCAN": {"bader_charge_without_and_with_the_hole_e": [-0.15, -0.42], "correction_for_the_hole's_images_already_included_eV": 0.0}}, {"line": "Ru 3d5/2", "atom": "Ru7", "which_is": "surface Ru bonded to 9 Ru, and to Cl of the species", "atoms_like_it_with_itself": 4, "bond_lengths_ang": {"Ru": "2.57 to 2.76", "species Cl": [2.54]}, "height_over_the_clean_face's_outermost_heavy_atom_ang": 0.0, "binding_energy_eV": {"r²SCAN": 279.65, "RPBE": 279.67, "PBEsol": 279.69}, "shifts": [{"from": "the substrate's own line", "eV": {"r²SCAN": -0.35, "RPBE": -0.33, "PBEsol": -0.3}, "initial-state_part_in_r²SCAN_eV": -0.3, "final-state_part_in_r²SCAN_eV": -0.05}], "in_r²SCAN": {"bader_charge_without_and_with_the_hole_e": [0.06, -0.21], "range_of_the_like_atoms'_initial-state_shifts_from_this_one_eV": [0.0, 0.05], "correction_for_the_hole's_images_already_included_eV": 0.0}}], "agreement_of_the_functionals": {"shifts_whose_sign_they_agree_on": 7, "shifts_whose_sign_they_disagree_on": 0, "their_mean_span": "0.19 eV, or 10% of the shifts' mean size"}, "clean_face's_top_atoms'_binding_energies_in_r²SCAN_eV": ["Ru bonded to 9 Ru, 0.0 Å deep: 279.65", "Ru bonded to 12 Ru, 2.0 Å deep: 280.16"], "structure": {"about": "In Å, with z along the outward normal. The atoms with lines are numbered, and the rest of the species and the slab's nearest atoms follow.", "cell_ang": [[10.788, 0.0, 0.0], [-5.394, 9.343, 0.0], [0.0, 0.0, 21.0]], "atoms": ["Nb1 0.00 0.00 0.00", "Cl2 -2.55 -0.67 -0.08", "Cl3 2.30 0.67 0.26", "Cl4 -0.50 0.29 2.30", "Ru5 1.99 0.43 -2.13", "Ru6 -0.77 0.44 -2.30", "Ru7 -2.07 2.79 -2.20", "Cl 0.57 -2.33 0.26", "Cl -0.70 2.55 -0.08", "Ru 0.61 -1.94 -2.13", "Ru 0.57 2.82 -2.21", "Ru -2.16 -1.90 -2.21", "Ru -0.75 -1.14 -4.28", "Ru 0.61 1.21 -4.28", "Ru -3.45 0.40 -2.20", "Ru -2.13 1.23 -4.34", "Ru -0.76 3.54 -4.28", "Ru -3.45 3.55 -4.25", "Ru 1.93 -1.12 -4.25", "Ru 3.29 1.21 -4.27", "Ru 4.65 0.44 -2.23", "Ru -3.45 5.09 -2.23", "Ru -0.76 5.14 -2.24", "Ru 3.31 -1.91 -2.24", "Ru 3.32 2.79 -2.23", "Ru -4.82 2.78 -2.22", "Ru 5.95 -1.91 -2.24", "Ru 4.63 5.07 -2.23"]}, "run_times": ["the ground state of a slab in VASP, in PBEsol and then RPBE and then r²SCAN (70 atoms): 2,060 s on 16 vCPUs (AMD EPYC).", "a core hole of a slab in VASP, in PBEsol and then RPBE and then r²SCAN, 7 runs (70 atoms): 1,561 to 2,890 s each on 16 vCPUs (AMD EPYC, Intel Xeon)."]}